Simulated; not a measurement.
{"formula": "C4H10AuO2PSe2", "space_group": "Iba2", "property": "effective masses", "method": {"name": "r²SCAN+rVV10 without spin–orbit coupling or phonons, as the bare bands' conductivity masses, averaged over each edge's carriers at 300 K", "program": "The DFT code and BoltzTraP2 26.3.1"}, "notes": ["A carrier's mass is the harmonic mean over directions.", "The distance to the next band is the least at one k-point, among the states within 0.1 eV of the edge.", "Spin–orbit coupling on its heavy atoms can change the masses markedly.", "Values are capped at 50 mₑ. A heavier mass is only rough, and the interpolation's noise can make it far too light.", "Coordinates of k are in the reciprocal axes of the conventional cell.", "The remaining notes are on the crystal's structure and ground state.", "In our tests on compounds of Rh, Ir, Pd, Pt or Au with oxygen or a halogen, the gap in r²SCAN+rVV10 was typically 30 to 50% narrower than HSE06's, which may itself be too wide.", "With spin–orbit coupling a gap in r²SCAN+rVV10 is usually too narrow, so it needn't be nearer the real one than the gap without."], "caution": "Some of these results are doubtful; see the notes after them.", "structure": {"cell": {"a": 8.687, "b": 18.321, "c": 11.77}, "sites": [["Au", "4a", 0, 0, -0.0004], ["Au", "4a", 0, 0, 0.2485], ["H", "8c", -0.0048, 0.3895, 0.2913], ["H", "8c", 0.0019, 0.2186, 0.5831], ["H", "8c", 0.0122, 0.1508, 0.9753], ["H", "8c", 0.0638, 0.274, 0.3986], ["H", "8c", 0.0585, 0.4481, 0.1799], ["H", "8c", 0.1127, 0.3103, 0.9475], ["H", "8c", 0.1115, 0.2428, 0.8388], ["H", "8c", 0.1847, 0.2942, 0.219], ["H", "8c", 0.2528, 0.3592, 0.1186], ["H", "8c", 0.224, 0.1241, 0.7655], ["C", "8c", 0.047, 0.3913, 0.2069], ["C", "8c", 0.06, 0.2024, 0.0065], ["C", "8c", 0.056, 0.2609, 0.917], ["C", "8c", 0.1991, 0.3524, 0.2018], ["P", "8c", 0.2266, 0.3799, 0.6049], ["O", "8c", 0.0562, 0.3538, 0.6283], ["O", "8c", 0.2204, 0.1907, 0.0376], ["Se", "8c", 0.1494, 0.1116, 0.2657], ["Se", "8c", 0.2237, 0.4752, 0.4935]], "relaxed_in": "r²SCAN+rVV10", "starting_structure": "a measured one from the Crystallography Open Database"}, "values": {"electron_mass_mₑ": 5.0, "electron_masses_by_direction_mₑ": {"along c": 2.5, "along a": 5.5, "along b": "over 50"}, "electron_density_of_states_mass_mₑ": 5.3, "effective_density_of_conduction_states_at_300_K_per_cm3": 3.1e+20, "conduction_bottom_at": "zone-boundary point k = (0.5, 0.5, 0)", "distance_to_the_next_conduction_band_eV": 0.02, "hole_mass_mₑ": 0.59, "hole_masses_by_direction_mₑ": {"along c": 0.21, "along a": 3.2, "along b": "over 50"}, "hole_density_of_states_mass_mₑ": 2.3, "effective_density_of_valence_states_at_300_K_per_cm3": 8.8e+19, "valence_top_at": "zone-boundary point k = (0.5, 0.5, 0)", "distance_to_the_next_valence_band_eV": 1.0}, "ground_state": {"method": "r²SCAN+rVV10", "program": "dft", "energy_above_hull_meV_per_atom": 108, "magnetic_order": "none"}, "notes_on_the_results": {"notes": ["Electrons, whose edge lies at the zone-boundary point k = (0.5, 0.5, 0): 2.47 mₑ along c, 5.51 along a and 57 along b, with a harmonic mean of 4.97. Their density-of-states mass, with all bands and valleys, is 5.30 mₑ. At the edge's own wavevector, the next band lies 0.19 eV higher. Among the states within 0.1 eV of the edge, that vertical distance falls to about 0.02 eV.", "Holes, whose edge lies at the zone-boundary point k = (0.5, 0.5, 0): 0.21 mₑ along c, 3.20 along a and over 15000 along b, with a harmonic mean of 0.59. Their density-of-states mass, with all bands and valleys, is 2.30 mₑ. At the edge's own wavevector, the next band lies 1.13 eV lower. Among the states within 0.1 eV of the edge, that vertical distance falls to about 1.00 eV.", "The remaining notes are on the crystal's structure and ground state.", "Its volume ends 7% smaller than in the measured structure from which it began. The calculation leaves out thermal and zero-point expansion.", "The ground state's band edges weren't searched for again with spin–orbit coupling, so its gap with that may be too wide."], "on_the_method": {"known_error": "We have no test on bands as narrow as its electrons', whose masses depend strongly on the functional, and whose real carriers often hop as small polarons, while in our tests the holes' masses of nine semiconductors were 13% off HSE06's."}}, "run_times": {"this_property": ["r²SCAN+rVV10 single point with band energies, 7 runs (80 atoms, 16 k-points): from 17 s (bands at 2 k-points) to 9.0 min (bands at 320 k-points) on 16 vCPUs, summing to 28 min.", "BoltzTraP2, band interpolation and Boltzmann transport (80 atoms, 4 bands, 604 irreducible k-points): 6 s on 4 vCPUs (Intel Xeon).", "Together these used 7.6 vCPU-hours."]}}